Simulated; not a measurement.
{"formula": "BiMnO4", "space_group": "I4_1md", "property": "magnetic ground state among collinear orders", "method": {"name": "r²SCAN+U (U = 1.7 eV on Mn)", "program": "dft", "known_error": "On oxides and halides with a U in our tests, it told rightly whether a magnet has a net moment or is an antiferromagnet in 158 of 184, missed measured ordered moments by 0.3 μB on average, and gave an order to 10 of 11 that really have none. Its competing phases and elements may have used any of our builds. Put on one zero, their energies agreed within 0.13 meV per atom in nine of ten, but about one magnetic run in fifty ended in another state."}, "notes": ["The moments are spins alone, and a site's is that within a sphere whose radius is about 0.4 of its atom's shortest bond.", "A label such as O2 counts that element's sites, in the structure's order.", "The values with spin–orbit coupling rest on a further run, with no atom moved and the spins started along c. All the others leave it out.", "The polarisation is averaged over about 0.1 eV.", "Moments that are too large can reverse the polarisation's sign, as they do in iron."], "caution": "Some of these results are doubtful; see the notes after them.", "structure": {"cell": {"a": 6.835, "c": 6.285}, "sites": [["Mn", "4a", 0, 0, 0], ["Bi", "4a", 0, 0, 0.4889], ["O", "8b", 0, 0.1886, 0.7573], ["O", "8b", 0, 0.1915, 0.2268]], "relaxed_in": "r²SCAN+U (U = 1.7 eV on Mn)", "starting_structure": "a guess, made by putting other elements into a structure that a learned potential had relaxed, and scaling its cell"}, "values": {"magnetic_order": "ferromagnetic", "kind_of_order_is_decided_in_this_method": false, "net_moment_μB_per_formula_unit": 3.91, "magnetisation_T": 0.62, "site_moments_μB": {"Mn": 3.37, "O2": -0.04}, "spin_polarisation_at_fermi_level_percent": 67, "with_spin_orbit": {"sizes_of_spin_moments_μB": {"Mn": 3.36}, "net_spin_moment_μB_per_formula_unit": 3.89}, "without_it_on_the_same_k_points": {"sizes_of_spin_moments_μB": {"Mn": 3.36}, "net_spin_moment_μB_per_formula_unit": 3.89}, "list_of_orders": [{"order": "parallel spins", "energy_meV_per_magnetic_atom": 0}, {"order": "spins opposed in 1/4 of the Mn–Mn pairs at 3.76 Å and half at 5.76 Å", "energy_meV_per_magnetic_atom": 28}, {"order": "spins opposed in half of the Mn–Mn pairs at 3.76 Å and half at 5.76 Å", "energy_meV_per_magnetic_atom": 86}, {"order": "spins opposed in half of the Mn–Mn pairs at 3.76 Å and all at 5.76 Å", "energy_meV_per_magnetic_atom": 95}, {"order": "spins opposed in all of the Mn–Mn pairs at 3.76 Å and none at 5.76 Å", "energy_meV_per_magnetic_atom": 167}]}, "ground_state": {"method": "r²SCAN+U", "program": "dft", "energy_above_hull_meV_per_atom": 135}, "notes_on_the_results": {"notes": ["By their coarse meshes of k-points, the list's energies can be several meV off.", "This is the lowest state found from six collinear starts. The list's distances and energies, per Mn, are from rougher runs with fewer k-points, on the structure relaxed from parallel spins. With the two compared states relaxed and with the full k-points, the best other state lies 18.9 meV per Mn higher. The list leaves out further states, from +128 up.", "The electrons with a U may settle in several states, and this is the lowest that a search found in this cell.", "It isn't a half-metal: the majority spin has a gap of 0.29 eV, but the Fermi level lies 0.10 eV below it.", "The crystal comes out as a metal with its U, which suits insulators: a U favours moments, and an order of charges or orbitals that would open a gap can be missed."]}}